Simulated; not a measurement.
{"formula": "Na3PaGe2S6", "space_group": "C2/m", "property": "Bader charges", "method": {"name": "r²SCAN, with Bader's analysis of the density", "program": "our DFT code", "known_error": "In our tests on over 100 crystals, our DFT code's and VASP's mean charges of an element differed by 0.01 e in the median, and by about 0.3 e at most, in perchlorates, where our DFT code's match a calculation with all the electrons."}, "notes": ["A Bader charge is not an oxidation state: in a salt it's usually smaller, and in an alloy it also counts how the atoms share the space.", "Our own script averages the atoms' charges, and gives any maximum of the density on a bond between two like atoms of a non-metal or metalloid to those atoms.", "The values leave out spin–orbit coupling.", "The remaining notes are on the crystal's structure and ground state.", "Few compounds of Pa have been made, so a missing competing phase is likelier than usual.", "The gap in r²SCAN is typically 20 to 30% too narrow, by our tests.", "With spin–orbit coupling a gap in r²SCAN is usually too narrow, so it needn't be nearer the real one than the gap without."], "structure": {"cell": {"a": 6.861, "b": 11.884, "c": 6.871, "beta": 109.41}, "sites": [["Na", "2a", 0, 0, 0], ["Na", "4g", 0, 0.3274, 0], ["Pa", "2d", 0, 0.5, 0.5], ["Ge", "4h", 0, 0.1645, 0.5], ["S", "4i", 0.2483, 0, 0.7218], ["S", "8j", 0.237, 0.3381, 0.7229]], "relaxed_in": "r²SCAN", "starting_structure": "a calculated one from the Alexandria database"}, "values": {"mean_charges_e": {"Na": 0.86, "Pa": 2.32, "Ge": 0.94, "S": -1.13}, "mean_basin_volumes_Å3": {"Na": 9.4, "Pa": 18.8, "Ge": 17.0, "S": 30.5}}, "ground_state": {"method": "r²SCAN", "program": "our DFT code", "energy_above_hull_meV_per_atom": 47, "magnetic_order": "none"}, "run_times": {"this_property": ["Our DFT code, r²SCAN single point with Bader charges (12 atoms, 160 k-points): 42 s on 4 vCPUs (Intel Xeon)."]}}